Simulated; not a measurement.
{"formula": "SrSnF6", "space_group": "Fm-3m", "property": "point defect", "of": {"defect": "interstitial Sr"}, "method": {"name": "r²SCAN supercell at one k-point, searched from several starting structures in PBEsol, corrected for its size, and set against HSE06's band edges", "program": "VASP 6.6.1, with our DFT code for the band edges and the permittivity, and pydefect 0.10.1 for the correction"}, "notes": ["Charges from +2 to 0 were calculated, in a supercell of 48 atoms whose images lie 10.7 Å apart. There, at one mean-value k-point, away from Γ, VASP relaxed four defect structures with PBEsol, and then, with r²SCAN, the best at each charge that the defect held. A relaxation stops, often at its first step in the second functional, once it is predicted to gain under 4 meV more in the first or 8 meV in the second, and that gain is counted. One that runs out of steps may have up to 50 meV left. The size correction (after Kumagai and Oba) uses a static permittivity of 4.3.", "Only its likeliest places were calculated, so a lower one may have been missed. Only the nearest neighbours are listed, so longer bonds may be left out.", "The remaining notes are on the crystal's structure and ground state.", "The gap of a halide in r²SCAN is typically 25 to 35% too narrow, by our tests."], "caution": "Some of these results are doubtful; see the notes after them.", "structure": {"cell": {"a": 8.756}, "sites": [["Sr", "4a", 0, 0, 0], ["Sn", "4b", 0.5, 0.5, 0.5], ["F", "24e", 0.275, 0, 0]], "relaxed_in": "r²SCAN", "starting_structure": "a calculated one, made by putting other elements into a structure from the Materials Project or the Crystallography Open Database and relaxing it with the learned potential PET-OMat"}, "values": {"stable_charges": null, "transition_levels": null, "formation_energy_with_fermi_level_at_valence_band_top_eV": null, "formation_energy_with_fermi_level_in_mid_gap_eV": null}, "ground_state": {"method": "r²SCAN", "program": "our DFT code", "energy_above_hull_meV_per_atom": 16, "magnetic_order": "none"}, "notes_on_the_results": {"notes": ["The band edges are HSE06's, by our DFT code, 8.1 eV apart. Aligned by the mean electrostatic potential, HSE06's valence-band top lies 1.13 eV below r²SCAN's, and its conduction-band bottom 0.24 eV above r²SCAN's, whose gap is 6.72 eV with the supercell's settings. These values leave out spin–orbit coupling, which hardly changes the ground state's gap. Unless it is said below, a deep level stays put while those edges move, so its depth changes by that edge's shift.", "The defect's levels aren't settled, since at a charge of 0 the whole cell rearranged. Started from the same rearrangement, the perfect supercell gains nothing that matters in PBEsol, so the rearrangement is the defect's own, and reaches too far for this cell.", "The study goes on without counting those runs of the defect, so none of the numbers below is settled. That leaves no calculated state at a charge of 0, though one there may be stable. It may lie far lower, so any formation energy below may be far too high, and any charge beyond those that were calculated is a guess. As the Fermi level rises through the gap, the defect's charge goes from +2 to +1, then 0. (+2/+1) lies 6.41 eV above the valence-band top and 1.69 eV below the conduction-band bottom. (+1/0) isn't settled: at a charge of 0, a state that holds its electron may be missing. It isn't known whether the defect can turn negative.", "At a charge of +2, it has 12 F at 2.72 to 2.79 Å. At a charge of +1, with one unpaired electron and 49% of the atoms' spin on two Sn, it has 12 F at 2.65 to 2.84 Å.", "Formation energy, not settled: −0.92 eV with the Fermi level in mid-gap (−9.01 eV at the valence-band top and 5.24 eV or less at the conduction-band bottom), under the conditions of growth that favour the defect most, with a chemical potential, counted from the element at 0 K, of −6.23 eV for Sr, in equilibrium with solid Sr₂SnF₈ from Alexandria and solid SrSn₂F₆ (structure by analogy). Under the conditions that favour it least, it costs 5.02 eV more. Where the energy is below zero, the defect would form until it had moved the Fermi level.", "At a charge of +1 the defect can capture a hole from the valence-band top, which frees 6.41 eV. Its luminescence isn't settled, since its levels aren't, so these numbers are only for information. The atoms then move, by 1.7 amu^½ Å in mass-weighted distance, and give 0.94 eV to phonons, so the emission peaks at 5.47 eV. Of that relaxation, 0.49 eV is the correction for the cell's size, mostly for the ions' polarisation beyond it. The motion and its forces are only those within the cell. By the forces that set off that motion, the phonons' mean energy is 66 meV, and so the Huang–Rhys factor is 14. That makes the band 0.59 eV wide at half its height in the cold, and 0.64 eV at 300 K. The two states' parabolas cross 8.0 eV up, which is the classical barrier to capture without light. Any error in HSE06's gap passes into these energies.", "At a charge of 0 at least one starting structure didn't settle, or rearranged the whole cell, and is left out.", "These further numbers aren't settled. A state at a charge of 0 isn't counted, since the whole cell rearranged. If it is counted, then by r²SCAN's own states, at +2, +1 and 0, the metastable (+1/0) lies 2.74 eV below the conduction-band bottom, and (+2/0) lies 2.21 eV below the conduction-band bottom.", "The remaining notes are on the crystal's structure and ground state.", "The crystal lies 16 meV per atom above another structure of this formula, one from our own calculations in space group P4_2/m."], "on_the_method": {"known_error": "This sort of defect wasn't checked systematically, but donors' levels deeper than 0.1 eV were 0.4 eV from measured ones on average, and anion vacancies' 0.6 eV; formation energies were 0.5 eV off for Schottky and Frenkel pairs, nearly all in halides, and a like calculation of neutral oxygen vacancies was 0.8 eV off."}}, "run_times": {"this_property": ["Our DFT code, HSE06 single point (8 atoms, 3×3×3 k-mesh): 7 s on 16 vCPUs (AMD EPYC).", "Our DFT code, r²SCAN single point with band energies (8 atoms, 5×5×5 k-mesh, bands at 4 k-points): 7 s on 4 vCPUs (AMD EPYC).", "Our DFT code, r²SCAN DFPT Γ-point phonons, permittivity and Born charges with their ground state (8 atoms, 4×4×4 k-mesh, further k-points of its own for the field's response): 36 s on 4 vCPUs (AMD EPYC).", "pydefect, finite-size charge corrections, 7 runs: 1 to 2 s each on 4 vCPUs (AMD EPYC), summing to 13 s.", "Its runs, timed or not, include those on the perfect crystal, and any on an element, but not those behind its hull of competing phases."]}}